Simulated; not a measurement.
{"formula": "KZn(BH4)3", "space_group": "R3", "property": "Pockels effect", "method": {"name": "r²SCAN perturbation theory for χ⁽²⁾, the Raman tensors, the Born charges and the vibrations at Γ, in a clamped cell at 0 K and at low optical frequency", "program": "The DFT code, with our own scripts for combining those by Veithen, Gonze and Ghosez's formula", "known_error": "The error of these figures isn't known, since our tests against measurement counted no such run."}, "notes": ["The groups that contain hydrogen are held in one orientation here. In a real crystal such groups often turn or are disordered, which can average their share of the effect away.", "The remaining notes are on the crystal's structure and ground state.", "The gap in r²SCAN is typically 20 to 30% too narrow, by our tests."], "caution": "Some of these results are doubtful; see the notes after them.", "values": {"largest_r_pm_per_V": null, "largest_n3r_pm_per_V": null, "largest_n3r_over_the_permittivity_along_the_field_pm_per_V": null}, "structure": {"cell": {"a": 7.549, "c": 11.835}, "sites": [["K", "3a", 0, 0, -0.0112], ["Zn", "3a", 0, 0, 0.4935], ["B", "9b", 0.0306, 0.3882, 0.1545], ["H", "9b", 0.047, 0.2242, 0.576], ["H", "9b", 0.1171, 0.4401, 0.8441], ["H", "9b", 0.1519, 0.4469, 0.0731], ["H", "9b", 0.1882, 0.4432, 0.4609]], "relaxed_in": "r²SCAN", "starting_structure": "a measured one from the Crystallography Open Database"}, "ground_state": {"method": "r²SCAN", "program": "dft", "energy_above_hull_meV_per_atom": 16, "magnetic_order": "none"}, "notes_on_the_results": {"notes": ["This run failed a check, so its figures are only in these notes, as calculated, and aren't given as values. The polar vibrations' springs are so weak, above all that of the one at 71 cm⁻¹, that an error of 0.06 eV/Å² in the force constants could change the result by more than a quarter. That vibration's kinetic energy is 66% K and 17% B.", "The electrons' response keeps r²SCAN's own gap, which is about 6.6 eV on its k-mesh, though a mesh can miss the band edges. The cell is clamped, as above its acoustic resonances, so the part that a piezoelectric strain adds is left out.", "r in pm/V, with its electrons' and its ions' parts in brackets, and x along a and z along c: r₁₁ = −4.35 (−0.50, −3.85), r₄₁ = −1.17 (0.00, −1.17), r₅₁ = −0.94 (+0.03, −0.98), r₂₂ = −0.44 (−0.12, −0.32), r₃₃ = −0.21 (+0.11, −0.32), r₁₃ = −0.14 (+0.03, −0.17), and symmetry gives the rest.", "The largest coefficient for any polarisation of the light and direction of the field is 4.84 pm/V, for light polarised at θ = 73° from z and φ = 15° from x, and a field at θ = 88° from z and φ = −36° from x. The clamped permittivity along that field is 6.36.", "Of that coefficient, taken as positive, the electrons give +0.45 pm/V and the ions +4.39. The ions' largest parts come from the vibrations at 71 cm⁻¹ (+3.34 pm/V, with its kinetic energy 66% on K and 17% on B) and 120 cm⁻¹ (+1.07 pm/V, with 39% on B, 35% on H and 21% on Zn). An assumed error of 0.06 eV/Å² in the force constants could change the largest r by about 1.85 pm/V.", "The electrons' refractive index n at low frequency is 1.528 for light polarised across c and 1.446 along it. A field E changes the refractive index n by −n³rE/2.", "The product n³r reaches 17.0 pm/V, for about the same light and field as r.", "The ratio of n³r to the clamped permittivity along the field reaches 2.69 pm/V, for light polarised at θ = 75° from z and φ = 15° from x, and a field at θ = 71° from z and φ = −35° from x. There n is 1.522, the clamped permittivity is 6.03, and r is 4.60 pm/V, of which the electrons give +0.43 pm/V and the ions +4.18. The ions' largest parts come from the vibrations at 71 cm⁻¹ (+3.08 pm/V, with its kinetic energy 66% on K and 17% on B) and 120 cm⁻¹ (+1.01 pm/V, with 39% on B, 35% on H and 21% on Zn). An assumed error of 0.06 eV/Å² in the force constants could change the r in the largest n³r over the permittivity by about 1.75 pm/V.", "The remaining notes are on the crystal's structure and ground state.", "Its volume ends 6% larger and its cell's c ends 8% longer than in the measured structure from which it began, which is beyond the usual error."]}, "run_times": {"this_property": ["r²SCAN DFPT Raman tensors and χ⁽²⁾ with their ground state (17 atoms, 3×3×3 k-mesh, 4×4×4 k-mesh for the density and further k-points of its own for the field's response): 19 s on 16 vCPUs (AMD EPYC).", "r²SCAN DFPT Γ-point phonons, permittivity and Born charges with their ground state (17 atoms, 50 k-points, further k-points of its own for the field's response): 14 s on 16 vCPUs (AMD EPYC).", "Together these used 8.8 vCPU-minutes."]}}